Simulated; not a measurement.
{"formula": "Cu3Te2S2", "space_group": "C2/m", "property": "Bader charges", "method": {"name": "r²SCAN, with Bader's analysis of the density", "program": "our DFT code", "known_error": "In our tests on over 100 crystals, our DFT code's and VASP's mean charges of an element differed by 0.01 e in the median, and by about 0.3 e at most, in perchlorates, where our DFT code's match a calculation with all the electrons."}, "notes": ["Sites are numbered by element in the order of the structure's list, and are given only where an element's atoms differ by 0.05 e or more.", "A Bader charge is not an oxidation state: in a salt it's usually smaller, and in an alloy it also counts how the atoms share the space.", "Our own script averages the atoms' charges, and gives any maximum of the density on a bond between two like atoms of a non-metal or metalloid to those atoms.", "Electrons between the atoms, as in an electride, count as an atom's unless the density has a maximum there.", "The values leave out spin–orbit coupling."], "values": {"mean_charges_e": {"Cu": 0.5, "Te": 0.04, "S": -0.79}, "charges_of_unlike_sites_e": {"Cu1": 0.45, "Cu2": 0.52}, "mean_basin_volumes_Å3": {"Cu": 13.4, "Te": 29.2, "S": 22.3}}, "structure": {"cell": {"a": 11.915, "b": 3.877, "c": 6.891, "beta": 115.89}, "sites": [["Cu", "2a", 0, 0, 0], ["Cu", "4i", 0.3236, 0, 0.4659], ["Te", "4i", 0.3485, 0, 0.1071], ["S", "4i", 0.1072, 0, 0.3506]], "relaxed_in": "r²SCAN", "starting_structure": "a calculated one from the Alexandria database"}, "ground_state": {"method": "r²SCAN", "program": "our DFT code", "energy_above_hull_meV_per_atom": 62, "magnetic_order": "none"}, "run_times": {"this_property": ["Our DFT code, r²SCAN single point with Bader charges (7 atoms, 756 k-points): 13 s on 16 vCPUs (AMD EPYC)."]}}